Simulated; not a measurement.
{"formula": "NaLuP2S6", "space_group": "P-1", "property": "surface energy and band edges", "of": {"face": "(-1 1 2)", "termination": "S (out of 3 S), with S at 0.17 Å, 2 S (out of 3 S) at 0.93 Å and S at 1.41 Å beneath it as cut"}, "method": {"name": "r²SCAN on a slab, with HSE06 for the band edges that are marked so", "program": "dft", "known_error": "In our tests on ten faces, ionisation energies were on average 0.4 eV off in HSE06 and 0.8 in r²SCAN, and up to 1.1 and 1.7 too low (MgO), and seven faces' affinities 0.3 and 0.4 eV off on average, and up to 0.9 and 1.2; the surface energy is untested."}, "notes": ["The band edges are the crystal's own, and leave out the face's states in the gap.", "The cut isn't flat, but goes round some atoms.", "The cut breaks 6.0 Na–S (2.89 to 3.35 Å) and 4.5 Lu–S (2.73 to 2.88 Å) bonds per nm², for the two new faces together.", "The slab is bare and stoichiometric. A learned potential (PET-OMat) chose its cut and starting positions, from which r²SCAN relaxed it, with its middle held. A reconstruction may have been missed.", "The remaining notes are on the crystal's structure and ground state.", "The gap in r²SCAN is typically 20 to 30% too narrow, by our tests."], "structure": {"cell": {"a": 6.841, "b": 7.044, "c": 9.27, "alpha": 86.76, "beta": 87.65, "gamma": 88.15}, "sites": [["Na", "2i", 0.0305, 0.1067, 0.2282], ["Lu", "2i", 0.4643, 0.6164, 0.2386], ["P", "2i", 0.1536, 0.5358, 0.5217], ["P", "2i", 0.4335, 0.8924, 0.9354], ["S", "2i", 0.1635, 0.526, 0.7405], ["S", "2i", 0.1996, 0.7968, 0.0564], ["S", "2i", 0.2049, 0.7918, 0.4233], ["S", "2i", 0.33, 0.3339, 0.4325], ["S", "2i", 0.355, 0.3197, 0.0582], ["S", "2i", 0.3758, 0.0248, 0.7438]], "relaxed_in": "r²SCAN", "starting_structure": "a measured one from the Crystallography Open Database", "slab": {"atoms": 120, "thickness_A": 20.1, "surface_cell": {"a": 9.98, "b": 13.31, "gamma": 88.5}}}, "values": {"surface_energy_J_per_m2": 0.25, "ionisation_energy_eV": 6.42, "electron_affinity_eV": 3.51, "ionisation_energy_hse06_eV": 6.81, "electron_affinity_hse06_eV": 3.24, "gap_at_face_eV": 2.8, "filled_surface_states_above_valence_top_eV": 0.1, "tensile_surface_stress_averaged_over_directions_N_per_m": 0.0, "outer_atoms_move_out_from_slab_middle_A": {"S": -0.38}}, "ground_state": {"method": "r²SCAN", "program": "dft", "energy_above_hull_meV_per_atom": 0, "magnetic_order": "none"}, "run_times": {"this_property": ["The learned potential PET-OMat, first guess at the structure, which DFT may not use (20 atoms): 11 s on 4 vCPUs (AMD EPYC).", "The learned potential PET-OMat, screening and relaxations of candidate slabs, 3 runs (at most 128 atoms): from 68 s (1 face) to 11 min (15 faces) on 16 vCPUs, summing to 14 min.", "r²SCAN relaxation in a fixed cell, 6 runs (cell with vacuum): from 27 s (40 atoms, 6 k-points, 5 steps) to 2.4 min (120 atoms, 4 k-points, 7 steps) on 16 vCPUs, summing to 5.8 min.", "r²SCAN single point, 10 runs: from 9 s (20 atoms, 48 k-points) to 73 s (120 atoms, 6 k-points, cell with vacuum) on 16 vCPUs (AMD EPYC), summing to 4.0 min.", "r²SCAN single point, 2 runs (20 atoms, 30 k-points): 15 to 18 s each on 4 vCPUs (AMD EPYC).", "r²SCAN single point with band energies, 3 runs (6 k-points, cell with vacuum): from 58 s (60 atoms, bands at 17 k-points) to 2.4 min (120 atoms, bands at 14 k-points) on 16 vCPUs, summing to 4.4 min.", "r²SCAN single point with band energies, 2 runs (20 atoms, bands at 1 k-point): 11 s (18 k-points) and 14 s (24 k-points) on 4 vCPUs (AMD EPYC).", "HSE06 single point with band energies (20 atoms, 24 k-points, bands at 3 k-points): 24 s on 32 vCPUs (Intel Xeon).", "HSE06 single point, 3 runs (cell with vacuum): from 59 s (40 atoms, 4 k-points) to 1.9 min (80 atoms, 2 k-points) on 16 vCPUs (AMD EPYC), summing to 3.9 min.", "Together these used 8.9 vCPU-hours.", "These runs were for 3 cuts of its faces together."]}}